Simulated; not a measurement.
{"formula": "PtSe2", "space_group": "R-3m", "property": "effective masses", "method": {"name": "r²SCAN+rVV10 without spin–orbit coupling or phonons, as the bare bands' conductivity masses, averaged over each edge's carriers at 300 K", "program": "The DFT code and BoltzTraP2 26.3.1"}, "notes": ["A carrier's mass is the harmonic mean over directions.", "The distance to the next band is the least at one k-point, among the states within 0.1 eV of the edge.", "Coordinates of k are in the reciprocal axes of the conventional cell."], "caution": "Some of these results are doubtful; see the notes after them.", "structure": {"cell": {"a": 3.708, "c": 33.216}, "sites": [["Pt", "6c", 0, 0, 0.0804], ["Se", "6c", 0, 0, 0.2132], ["Se", "6c", 0, 0, 0.3745]], "relaxed_in": "r²SCAN+rVV10", "starting_structure": "a calculated one from the Open Quantum Materials Database"}, "values": {"electron_mass_mₑ": 0.31, "electron_masses_by_direction_mₑ": {"in the ab plane": 0.33, "along c": 0.29}, "electron_density_of_states_mass_mₑ": 1.3, "effective_density_of_conduction_states_at_300_K_per_cm3": 3.8e+19, "conduction_bottom_at": "near k = (0, 0.27, 1.13)", "distance_to_the_next_conduction_band_eV": 0.67, "hole_mass_mₑ": 0.78, "hole_masses_by_direction_mₑ": {"in the ab plane": 1.4, "along c": 0.41}, "hole_density_of_states_mass_mₑ": 1.8, "effective_density_of_valence_states_at_300_K_per_cm3": 6e+19, "valence_top_at": "Γ", "distance_to_the_next_valence_band_eV": 0.53}, "ground_state": {"method": "r²SCAN+rVV10", "program": "dft", "energy_above_hull_meV_per_atom": 5, "magnetic_order": "none"}, "notes_on_the_results": {"notes": ["The gap of these bands, 0.18 eV, is well under HSE06's with spin–orbit coupling, 0.44, so a light band's mass is probably too light.", "The remaining notes are on the crystal's structure and ground state.", "The crystal lies 5 meV per atom above another structure of this formula, a measured one (COD 1539198) in space group P-3m1.", "In r²SCAN+rVV10, a gap as narrow as this crystal's is often half the real one, or less."], "on_the_method": {"known_error": "These bands' gap is far from HSE06's, which our tests don't cover, and a light band's mass can then be off by a factor of two or more."}}, "run_times": {"this_property": ["r²SCAN+rVV10 single point with band energies, 2 runs (6 atoms, 196 k-points): 6 s (bands at 49 k-points) and 7 s (bands at 1 k-point) on 4 vCPUs (AMD EPYC).", "r²SCAN+rVV10 single point with band energies, 5 runs (6 atoms, 196 k-points): from 8 s (bands at 278 k-points) to 10 s (bands at 320 k-points) on 16 vCPUs (AMD EPYC), summing to 44 s.", "BoltzTraP2, band interpolation and Boltzmann transport (6 atoms, 2 bands, 797 irreducible k-points): 28 s on 4 vCPUs (AMD EPYC).", "Together these used 14 vCPU-minutes."]}}